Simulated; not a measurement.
{"formula": "Tl2Pd3PtS6", "space_group": "P-3m1", "property": "refractive index and optical absorption", "method": {"name": "r²SCAN by independent particles, moved to HSE06's gap, without excitons, local fields, phonons or spin–orbit coupling", "program": "dft", "known_error": "In our tests on 54 crystals with direct gaps over 1.2 eV, it missed the refractive index measured below the gap by 3% on average, while Abbe numbers were about a quarter too high, and absorption near the edge was often only half the measured."}, "notes": ["If p, d or f levels of Tl and Pt form a band edge, spin–orbit coupling mixes them, which can brighten a weak or forbidden transition, though not one that parity forbids.", "The onsets share the error of HSE06's gap. In our tests on nine compounds of Pd, Pt or Ir without moments, none an oxide, fluoride or chloride, HSE06 missed the measured gap by 0.3 eV on average, either way.", "Coordinates of k are in the reciprocal axes of the conventional cell."], "caution": "The crystal's structure or ground state is in some doubt; see the notes after the results.", "values": {"refractive_index_at_long_wavelengths": 3.37, "electronic_permittivity": 11.4, "refractive_index_at_589_nm": 4.68, "refractive_index_at_589_nm_by_polarisation": {"across c": 4.76, "along c": 4.56}, "birefringence_at_long_wavelengths": 0.221, "birefringence_at_589_nm": 0.204, "abbe_number": null, "onset_of_direct_absorption_at_1_per_μm_eV": 1.92, "onset_above_band_gap_eV": 0.44, "onset_of_direct_absorption_at_10_per_μm_eV": 2.07, "direct_absorption_at_589_nm_per_μm": 12, "efficiency_of_an_ideal_solar_cell_0.5_μm_thick_by_direct_absorption_percent": 18.2}, "structure": {"cell": {"a": 7.066, "c": 6.127}, "sites": [["Tl", "2d", "1/3", "2/3", 0.3802], ["Pd", "3e", 0.5, 0, 0], ["Pt", "1a", 0, 0, 0], ["S", "6i", 0.1691, 0.8309, 0.8033]], "relaxed_in": "r²SCAN", "starting_structure": "a calculated one from the Open Quantum Materials Database"}, "ground_state": {"method": "r²SCAN", "program": "dft", "energy_above_hull_meV_per_atom": 0, "magnetic_order": "none"}, "notes_on_the_results": {"notes": ["Every transition is moved up by 0.60 eV, which makes the least direct gap 1.85 eV, as in HSE06. The band gap in HSE06 is 1.48 eV, and without phonons nothing is absorbed between the two.", "The transition across r²SCAN's least direct gap, at a point near k = (0.29, 0.29, 0.5), is forbidden or nearly so: its Kane energy 2|p|²/m is under 0.01 eV. The first transition at that point whose mean Kane energy is 1 eV or more lies 0.68 eV higher.", "The polarisations' onsets lie close together: their spread, from where one reaches 1 per μm to where all do, is 0.02 eV.", "Up to 9 eV, the mean ε₂, smoothed by 0.1 eV, has peaks of 18 at 3.0 eV and 7.5 at 6.0 eV.", "Light of 589 nm lies above the direct gap, so the index there is the real part of a complex one, which we haven't tested and which can change fast with the wavelength. The mean index doesn't rise from 656 nm to 486, where it is 4.32 and 4.06, so it has no Abbe number.", "Sunlight (AM1.5G) offers 29.7 mA/cm² above the band gap of 1.48 eV, of which a film 500 nm thick on a mirror, with no reflection at its front, absorbs 16.9 by direct transitions. With only the radiative loss of a perfect absorber with that gap, a film's efficiency would be 18.2%. With so indirect a gap a real film also absorbs with a phonon's help, as silicon does, and could be far more efficient.", "The remaining notes are on the crystal's structure and ground state.", "Without spin–orbit coupling, a narrow gap in r²SCAN of a compound of Sb, Te, Hg or Tl can be too wide as well as too narrow."]}, "run_times": {"this_property": ["HSE06 single point with band energies (12 atoms, 80 k-points, bands at 6 k-points): 44 s on 16 vCPUs (Intel Xeon).", "r²SCAN single point with independent-particle optics (12 atoms, 150 k-points, 137 bands, k·p interpolation between the k-points): 99 s on 4 vCPUs (Intel Xeon).", "r²SCAN single point with independent-particle optics (12 atoms, 150 k-points, 1 k-point for the optics, 38 empty bands): 30 s on 4 vCPUs (Intel Xeon).", "Together these used 20 vCPU-minutes."]}}